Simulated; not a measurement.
{"formula": "Ag2HgGeSeS3", "space_group": "Cm", "property": "refractive index and optical absorption", "method": {"name": "r²SCAN by independent particles, moved to HSE06's gap, without excitons, local fields, phonons or spin–orbit coupling", "program": "dft", "known_error": "In our tests on 54 crystals with direct gaps over 1.2 eV, it missed the refractive index measured below the gap by 3% on average, while Abbe numbers were about a quarter too high, and absorption near the edge was often only half the measured."}, "notes": ["The onsets share the error of HSE06's gap. In our tests on 80 compounds of Cu or Ag, HSE06 missed the measured gap by 0.35 eV on average, and was usually too narrow.", "The remaining notes are on the crystal's structure and ground state.", "The ground state's two gaps alone don't show whether spin–orbit coupling has inverted the bands.", "r²SCAN puts Cu's and Ag's filled d levels too high, so such a compound's gap is typically 0.6 to 1.1 eV too narrow, and can close."], "caution": "Some of these results are doubtful; see the notes after them.", "values": {"refractive_index_at_long_wavelengths": 2.75, "electronic_permittivity": 7.55, "refractive_index_at_589_nm": 2.94, "refractive_index_at_589_nm_by_polarisation": {"along b": 2.85, "at 6° from a": 2.96, "nearly perpendicular to the ab plane": 3.01}, "birefringence_at_long_wavelengths": 0.079, "birefringence_at_589_nm": 0.158, "abbe_number": null, "onset_of_direct_absorption_at_1_per_μm_eV": 1.1, "onset_above_band_gap_eV": 0.06, "onset_of_direct_absorption_at_10_per_μm_eV": 2.32, "direct_absorption_at_589_nm_per_μm": 7.5, "efficiency_of_an_ideal_solar_cell_0.5_μm_thick_by_direct_absorption_percent": 30.0}, "structure": {"cell": {"a": 8.126, "b": 7.98, "c": 7.122, "beta": 124.19}, "sites": [["Ag", "4b", 0, 0.2254, 0], ["Hg", "2a", 0.4699, 0, 0.4894], ["Ge", "2a", 0.9721, 0, 0.4809], ["Se", "2a", 0.3249, 0, 0.7403], ["S", "2a", 0.858, 0, 0.7019], ["S", "4b", 0.3693, 0.2762, 0.2513]], "relaxed_in": "r²SCAN", "starting_structure": "a calculated one from the Open Quantum Materials Database"}, "ground_state": {"method": "r²SCAN", "program": "dft", "energy_above_hull_meV_per_atom": 13, "magnetic_order": "none"}, "notes_on_the_results": {"notes": ["Every transition is moved up by 0.62 eV, which makes the least direct gap 1.04 eV, as in HSE06. That is also its band gap.", "The transition across r²SCAN's least direct gap, at Γ, is allowed: its Kane energy 2|p|²/m is 1.3 eV, as a mean over polarisations. Another strong transition lies only 0.06 eV higher, and isn't counted.", "Some polarisation reaches 1 per μm at 1.05 eV, and at 1.38 eV all of them do, a spread of 0.32 eV.", "Up to 8 eV, the mean ε₂, smoothed, has peaks of 7.5 at 4.8 eV and 7.2 at 7.4 eV.", "Light of 589 nm lies above the direct gap, so the index there is the real part of a complex one, which we haven't tested and which can change fast with the wavelength. The mean index rises by 0.1370 from 656 to 486 nm, for an Abbe number of 14.2, which doesn't count, since the crystal absorbs at or near those wavelengths.", "Sunlight (AM1.5G) offers 46.0 mA/cm² above the band gap of 1.04 eV, of which a film 500 nm thick on a mirror, with no reflection at its front, absorbs 43.4. With only the radiative loss of a perfect absorber with that gap, a film's efficiency would be 30.0%. That is as uncertain as the absorption near the edge.", "The shift exceeds the gap that it corrects, so the strength of the absorption near the edge is uncertain. If p, d or f levels of Hg form a band edge, spin–orbit coupling mixes them, which can shrink the spread between polarisations."]}, "run_times": {"this_property": ["HSE06 single point with band energies (8 atoms, 75 k-points, bands at 2 k-points): 1.8 min on 16 vCPUs (Intel Xeon).", "r²SCAN single point with independent-particle optics, 2 runs (8 atoms, 180 k-points): 24 s (1 k-point for the optics, 11 empty bands) and 8.9 min (36 empty bands) on 4 vCPUs (AMD EPYC).", "Together these used 66 vCPU-minutes."]}}